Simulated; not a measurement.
{"series": "WF2* → WF* + F*, on the clean faces of conductors", "what_changes": "the face", "about": "These values are gathered from the members' own records, and the series may have further members that aren't given here. A pair of members is compared in the methods that have both. The methods disagree on it if two put it in opposite orders, each by more than any stated margin, and it's otherwise too close to tell if one is within that margin. Signs are counted likewise. A percentage is null where the mean size is within the margin. Agreement between methods doesn't show that they're right.", "quantities": [{"quantity": "the reaction's energy, in eV", "methods_and_checks": ["Plane-wave PAW DFT. rev-vdW-DF2 made the structures and vibrations, from starts that learned potentials proposed, and r²SCAN+rVV10, optB88-vdW and RPBE are single points on those structures. optB88-vdW is close kin to rev-vdW-DF2, so their agreement shows little, and RPBE has no dispersion, so it binds large fragments too weakly. A star marks what is adsorbed. Each fragment is alone in its cell on a clean face, where a film that grows is crowded and rough. Energies are electronic, with no zero-point energy unless they say so. Against 9 binding energies of H, O and small molecules on Ru, Rh and Ir, derived from measurements, the mean absolute error was 0.33 eV (29% of the mean size) in rev-vdW-DF2, 0.49 (43%) in r²SCAN+rVV10, 0.33 (29%) in optB88-vdW and 0.29 (25%) in RPBE. In rev-vdW-DF2, all of them were too strong. RPBE's error is mostly that of NH₃ and two alkanes, which it binds too weakly or not at all. In rev-vdW-DF2, 7 differences between them of over 0.2 eV (0.61 on average) were 25% off, and 100% had the right sign. So rev-vdW-DF2 missed our pass mark (0.2 eV and 25%, with differences under 50% off and 85% right in sign). Trends between faces are barely tested. No measured case had a halogen, a precursor or a large ligand, or was on Mo or a compound. In all 26 whole reactions that were checked against tabulated enthalpies (of metal halides, carbonyls and RuO₄), all four methods put the way from the gaseous precursor to the film too far uphill, by a mean 1.6 to 1.9 eV a molecule (47% to 57% of the mean size). Their spread doesn't show this error, and how it's shared among the steps is unknown."], "members": [{"member": "W(110)", "rev-vdW-DF2": 0.23, "r²SCAN+rVV10": 0.23, "optB88-vdW": 0.23, "RPBE": 0.08}, {"member": "tetragonal WSi₂(112)", "rev-vdW-DF2": -1.3, "r²SCAN+rVV10": -1.45, "optB88-vdW": -1.3, "RPBE": -1.38}], "agreement": {"margin": 0.05, "all methods but RPBE": {"on_each_member's_sign": {"agree": 2, "disagree": 0}, "on_each_pair's_order": {"agree": 1, "disagree": 0}}, "all methods": {"on_each_member's_sign": {"agree": 2, "disagree": 0}, "on_each_pair's_order": {"agree": 1, "disagree": 0}}, "r²SCAN+rVV10 against rev-vdW-DF2": {"on_each_member's_sign": {"agree": 2, "disagree": 0}, "on_each_pair's_order": {"agree": 1, "disagree": 0}, "mean_difference": -0.075, "mean_absolute_difference_as_percent_of_the_mean_size": 9.8, "mean_absolute_difference_in_changes_between_members_as_percent_of_their_mean_size": 9.8}, "optB88-vdW against rev-vdW-DF2": {"on_each_member's_sign": {"agree": 2, "disagree": 0}, "on_each_pair's_order": {"agree": 1, "disagree": 0}, "mean_difference": 0.0, "mean_absolute_difference_as_percent_of_the_mean_size": 0.0, "mean_absolute_difference_in_changes_between_members_as_percent_of_their_mean_size": 0.0}, "RPBE against rev-vdW-DF2": {"on_each_member's_sign": {"agree": 2, "disagree": 0}, "on_each_pair's_order": {"agree": 1, "disagree": 0}, "mean_difference": -0.115, "mean_absolute_difference_as_percent_of_the_mean_size": 15.0, "mean_absolute_difference_in_changes_between_members_as_percent_of_their_mean_size": 4.6}}}, {"quantity": "the barrier, as the rise from the reactants to the highest of them, the top and the products, in eV", "methods_and_checks": ["Plane-wave PAW DFT. rev-vdW-DF2 made the structures and vibrations, from starts that learned potentials proposed, and r²SCAN+rVV10, optB88-vdW and RPBE are single points on those structures. optB88-vdW is close kin to rev-vdW-DF2, so their agreement shows little, and RPBE has no dispersion, so it binds large fragments too weakly. A star marks what is adsorbed. Each fragment is alone in its cell on a clean face, where a film that grows is crowded and rough. Energies are electronic, with no zero-point energy unless they say so. Against 15 barriers of small molecules on Ru, Rh, Ir and NiAl, derived from measurements (three are those of functionals that match molecular beams, one of them RPBE), the mean absolute error was 0.41 eV (46% of the mean size) in rev-vdW-DF2, 0.50 (55%) in r²SCAN+rVV10, 0.35 (39%) in optB88-vdW and 0.16 (18%) in RPBE. On average rev-vdW-DF2 put the 7 from the gas 0.56 eV (77%) too low, the 5 splittings on the surface 0.29 eV (31%) too low and the 3 recombinations 0.28 eV (22%) too high. In rev-vdW-DF2, 29 differences between them of over 0.2 eV (0.87 on average) were 58% off, and 86% had the right sign. So rev-vdW-DF2 missed our pass mark (0.2 eV and 25%, with differences under 50% off and 85% right in sign). RPBE met it. Trends between faces are barely tested. No measured case had a halogen, a precursor or a large ligand, or was on Mo or a silicide. In all 26 whole reactions that were checked against tabulated enthalpies (of metal halides, carbonyls and RuO₄), all four methods put the way from the gaseous precursor to the film too far uphill, by a mean 1.6 to 1.9 eV a molecule (47% to 57% of the mean size). Their spread doesn't show this error, and how it's shared among the steps is unknown."], "members": [{"member": "W(110)", "rev-vdW-DF2": 0.71, "r²SCAN+rVV10": 0.79, "optB88-vdW": 0.71, "RPBE": 0.51}, {"member": "tetragonal WSi₂(112)", "rev-vdW-DF2": 0.04, "r²SCAN+rVV10": 0.03, "optB88-vdW": 0.04, "RPBE": 0.05}], "agreement": {"margin": 0.05, "all methods but RPBE": {"on_each_member's_sign": {"agree": 1, "disagree": 0, "too_close_to_tell": 1}, "on_each_pair's_order": {"agree": 1, "disagree": 0}}, "all methods": {"on_each_member's_sign": {"agree": 1, "disagree": 0, "too_close_to_tell": 1}, "on_each_pair's_order": {"agree": 1, "disagree": 0}}, "r²SCAN+rVV10 against rev-vdW-DF2": {"on_each_member's_sign": {"agree": 1, "disagree": 0, "too_close_to_tell": 1}, "on_each_pair's_order": {"agree": 1, "disagree": 0}, "mean_difference": 0.035, "mean_absolute_difference_as_percent_of_the_mean_size": 12.0, "mean_absolute_difference_in_changes_between_members_as_percent_of_their_mean_size": 13.4}, "optB88-vdW against rev-vdW-DF2": {"on_each_member's_sign": {"agree": 1, "disagree": 0, "too_close_to_tell": 1}, "on_each_pair's_order": {"agree": 1, "disagree": 0}, "mean_difference": 0.0, "mean_absolute_difference_as_percent_of_the_mean_size": 0.0, "mean_absolute_difference_in_changes_between_members_as_percent_of_their_mean_size": 0.0}, "RPBE against rev-vdW-DF2": {"on_each_member's_sign": {"agree": 1, "disagree": 0, "too_close_to_tell": 1}, "on_each_pair's_order": {"agree": 1, "disagree": 0}, "mean_difference": -0.095, "mean_absolute_difference_as_percent_of_the_mean_size": 28.0, "mean_absolute_difference_in_changes_between_members_as_percent_of_their_mean_size": 31.3}}}]}